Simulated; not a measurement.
{"formula": "RbPbFeBr5", "space_group": "C2/c", "property": "relaxed structure and formation energy", "method": {"name": "r²SCAN+U+rVV10 (U = 2.5 eV on Fe)", "program": "dft", "known_error": "On oxides and halides with a U in our tests, it missed measured formation enthalpies by 0.03 eV per atom and volumes by 2% on average. Its competing phases and elements may have used any of our builds. Put on one zero, their energies agreed within 0.13 meV per atom in nine of ten, but about one magnetic run in fifty ended in another state."}, "notes": ["A learned potential took the relaxation's first steps, and DFT finished it. No distortion of lower symmetry was looked for, except any that an order of spins or orbitals brings, so the crystal may be unstable against one.", "The values with spin–orbit coupling rest on a further run, with no atom moved and the spins started along c. All the others leave it out. In our tests on four compounds of Pb, formation energies lay 0.12 eV per atom below measured enthalpies on average without the coupling, and 0.03 below with it.", "The hull is built from a list of measured and predicted phases of these elements, in the same method. Most of those were relaxed by a learned potential and then loosely by DFT, which in a few left the potential's cell as it was.", "The energies of the metals with a U, and of O₂, F₂ and Cl₂, each have a shift that is fitted to measured formation enthalpies.", "A label such as Br1 counts that element's sites, in the structure's order.", "The formation energy is relative to bcc Rb, fcc Pb, Fe's fitted energy and solid Br₂.", "Our list of phases has no other structure of this formula, so none was compared.", "In our tests on five chlorides and bromides, the gap in r²SCAN with a U was up to 1.5 eV too narrow.", "With spin–orbit coupling a gap in r²SCAN+U+rVV10 is usually too narrow, so it needn't be nearer the real one than the gap without.", "r²SCAN+U+rVV10 can choose the wrong magnetic order, or give one to a crystal that really has none."], "caution": "Some of these results are doubtful; see the notes after them.", "values": {"formation_energy_eV_per_atom": -1.161, "energy_above_hull_meV_per_atom": 74, "band_gap_eV": 2.73, "gap_is_direct": false, "least_direct_gap_eV": 2.83, "density_g_per_cm3": 4.3, "volume_Å3_per_atom": 36.12, "magnetic_order": "antiferromagnetic", "kind_of_order_is_decided_in_this_method": true, "net_moment_μB_per_formula_unit": 0.0, "formation_energy_with_spin_orbit_eV_per_atom": -1.124, "band_gap_with_spin_orbit_eV": 2.6, "dimensions_of_bonding": 3, "is_polar": false, "nearest_neighbours_Å": {"Fe–Br": 2.46, "Pb–Br": 2.9, "Rb–Br": 3.31}, "neighbours": {"Rb": "9 Br (5 at 3.31 to 3.45 and 4 at 4.06 to 4.13 Å)", "Pb": "6 Br (2 at 2.90, 2 at 3.06 and 2 at 3.09 Å) [PbBr₆ octahedron, angles 80 to 100°]", "Fe": "4 Br (2 at 2.46 and 2 at 2.49 Å) [FeBr₄ tetrahedron, angles 100 to 116°]", "Br1": "2 Pb at 2.90 Å (125° apart) and 1 Rb at 3.31 Å", "Br2": "1 Fe at 2.46 Å, 1 Pb at 3.06 Å and 2 Rb at 3.38 and 4.06 Å", "Br3": "1 Fe at 2.49 Å, 1 Pb at 3.09 Å and 2 Rb at 3.45 and 4.13 Å"}, "lowest_mixture_of_other_formulas": [{"formula": "RbPb2Br5", "space_group": "I4/mcm", "share_of_atoms": 0.5, "formation_energy_eV_per_atom": -1.324, "structure_is_from": "the Materials Project"}, {"formula": "RbFeBr3", "space_group": "P6_3/mmc", "share_of_atoms": 0.312, "formation_energy_eV_per_atom": -1.331, "structure_is_by_analogy": true}, {"formula": "FeBr2", "space_group": "P-3m1", "share_of_atoms": 0.188, "formation_energy_eV_per_atom": -0.838, "structure_is_from": "the Materials Project"}], "energy_above_that_mixture_meV_per_atom": 74}, "structure": {"cell": {"a": 9.449, "b": 12.89, "c": 10.316, "beta": 113.09}, "sites": [["Rb", "4e", 0, 0.3598, 0.25], ["Pb", "4a", 0, 0, 0], ["Fe", "4e", 0, 0.6842, 0.25], ["Br", "4e", 0, 0.1033, 0.25], ["Br", "8f", 0.1265, 0.2118, 0.6264], ["Br", "8f", 0.1719, 0.4252, 0.948]], "relaxed_in": "r²SCAN+U+rVV10 (U = 2.5 eV on Fe)", "before_relaxation": {"source": "a calculated one from the Alexandria database", "space_group": "C2/c", "cell": {"a": 9.779, "b": 13.06, "c": 10.728, "beta": 114.02}, "sites": [["Rb", "4e", 0, 0.3525, 0.25], ["Pb", "4a", 0, 0, 0], ["Fe", "4e", 0, 0.6847, 0.25], ["Br", "4e", 0, 0.0952, 0.25], ["Br", "8f", 0.1195, 0.211, 0.6331], ["Br", "8f", 0.1725, 0.4263, 0.9301]]}}, "notes_on_the_results": {"notes": ["The lowest orders that were compared lie within 1 meV per magnetic atom of each other, so in this method the crystal would order only below about 10 K, if at all, unless other pairs of spins couple more strongly.", "Through its 6 Br, Pb shares corners with 2 Pb (Pb–Br–Pb 125°) and 4 Fe. Through its 4 Br, Fe shares corners with 4 Pb. That count leaves out Rb.", "Occupations of the d shells' natural orbitals, out of 1 for each spin, with U = 2.5 eV on Fe: Fe, majority 1.00 × 5 and minority 0.99, 0.11, 0.10, 0.06, 0.05.", "The electrons with a U may settle in several states, and this is the lowest that a search found in this cell.", "The band gap is indirect, from a point near k = (0.21, 1, 0.13) to Γ. The least direct gap lies at a point near k = (0.16, 1, 0.06). Here k is in the reciprocal axes of the conventional cell."]}, "run_times": {"relaxation_and_ground_state": ["The learned potential PET-OMat, first guess at the structure, which DFT may not use (16 atoms): 15 s on 4 vCPUs (AMD EPYC).", "r²SCAN+U+rVV10 single point, 15 runs (spin-polarised): from 7 s (16 atoms, 18 k-points) to 38 s (32 atoms, 12 k-points, light settings) on 16 vCPUs, summing to 4.3 min.", "r²SCAN+U+rVV10 single point, 3 runs (16 atoms, light settings): from 12 s (3×3×3 k-mesh) to 33 s (12 k-points, spin-polarised) on 4 vCPUs (Intel Xeon), summing to 73 s.", "r²SCAN+U+rVV10 search for the lowest filling of the orbitals, 2 runs (16 atoms, 9 k-points, spin-polarised, light settings): 62 s to 4.4 min each on 4 vCPUs (Intel Xeon).", "r²SCAN+U+rVV10 relaxation, 3 runs (16 atoms, spin-polarised): from 44 s (18 k-points, 7 steps) to 82 s (84 k-points, 2 steps) on 16 vCPUs (Intel Xeon), summing to 2.9 min.", "r²SCAN+U+rVV10 single point with band energies, 4 runs (16 atoms, spin-polarised): from 21 s (12 k-points, bands at 11 k-points) to 92 s (84 k-points, bands at 55 k-points) on 16 vCPUs (Intel Xeon), summing to 3.5 min.", "r²SCAN+U+rVV10+SOC single point with band energies, 2 runs (16 atoms, 12 k-points): 66 s (bands at 11 k-points) and 97 s (with a search for the band edges over many further k-points) on 16 vCPUs (Intel Xeon).", "Together these used 4.0 vCPU-hours."]}}